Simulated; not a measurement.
{"formula": "Y5Si3", "space_group": "P6_3/mcm", "property": "relaxed structure and ground state", "method": {"name": "PBE", "program": "dft", "in_general": "The crystal is relaxed with density functional theory in a plane-wave PAW code, using PBE, a GGA functional, with spin. DFT starts from a learned potential's guess (PET-MAD or PET-OMat) where that lies near the starting structure, and from the starting structure too where the guess goes far. A few collinear magnetic orders are tried wherever a moment survives, and the relaxation keeps the starting symmetry unless such an order lowers it. All this is at 0 K, for perfectly ordered crystals, without zero-point energy, spin–orbit coupling, a Hubbard U or long-range dispersion forces."}, "values": {"volume_Å3_per_atom": 24.66, "density_g_per_cm3": 4.45, "formation_energy_eV_per_atom": -0.731, "band_gap_eV": 0.0, "magnetic_order": "none"}, "structure": {"cell": {"a": 8.451, "c": 6.381}, "sites": [["Y", "4d", "1/3", "2/3", 0], ["Y", "6g", 0.2438, 0, 0.25], ["Si", "6g", 0.6056, 0, 0.25]], "relaxed_in": "PBE", "starting_structure": "a calculated one from the Materials Project", "before_relaxation": {"space_group": "P6_3/mcm", "cell": {"a": 8.453, "c": 6.401}, "sites": [["Y", "4d", "1/3", "2/3", 0], ["Y", "6g", 0.2434, 0, 0.25], ["Si", "6g", 0.6061, 0, 0.25]]}}, "notes_on_the_results": {"notes": ["Relaxed Y₅Si₃: space group P6_3/mcm, 16 atoms in the primitive cell, 24.66 Å³ per atom, 4.45 g/cm³", "Neighbours: Y1 has 6 Si at 3.05 Å and 8 Y (2 at 3.19 and 6 at 3.63 Å). Y2 has 5 Si (2 at 2.91, 1 at 3.06 and 2 at 3.43 Å) and 6 Y (2 at 3.57 and 4 at 3.63 Å). Si has 9 Y (7 at 2.91 to 3.06 and 2 at 3.43 Å). The shortest Si–Si distance is 3.66 Å.", "Formation energy: −0.731 eV per atom, from hcp Y (space group P6_3/mmc) and Si (space group Fd-3m).", "Magnetism: no moments. No lower state came from starting with parallel or opposed spins.", "Band gap (PBE): none, so it is a metal. The density of states at the Fermi level, averaged over about 0.1 eV, is 0.59 per eV per atom."]}, "run_times": {"this_calculation": ["PBE single point, 10 runs (16 atoms): from 6 s (150 k-points, light settings) to 42 s (150 k-points, spin-polarised, light settings) on 4 vCPUs, summing to 3.2 min.", "PBE single point, 2 runs (spin-polarised, light settings): 17 s (16 atoms, 150 k-points) and 32 s (32 atoms, 108 k-points) on 16 vCPUs (AMD EPYC).", "PBE relaxation (16 atoms, 150 k-points, 4 steps): 7 s on 16 vCPUs (AMD EPYC).", "PBE single point with band energies (16 atoms, 150 k-points, bands at 78 k-points): 8 s on 16 vCPUs (AMD EPYC).", "Together these used 30 vCPU-minutes."]}}